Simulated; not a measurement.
{"material": "amorphous SiO₂/largely crystalline HfO₂ with an oxide layer of Ho, at 3.6×10¹⁴ cations/cm²", "family": "thinner and thicker dipole layers between amorphous silica and largely crystalline hafnia", "design": {"dopant": "Ho", "codopant": null, "share": 50, "cations": 4}, "added_cations_1e14_per_cm2": {"Ho": 3.63}, "method": "Learned potentials made this structure. NEP89 quenched the two films, and PET-MAD relaxed them, and then, with every mass set to 25 u, melted the middle of the stack at 5000 K, held it at 3200 K for 4.5 ps, cooled it to 1400 K in 9 ps and then to 100 K, and relaxed it. r²SCAN in our DFT code at 500 eV (PAW, Γ point, dipole correction) then relaxed it for up to 12 steps, towards 0.12 eV/Å. Atoms tagged 0 stayed where the potentials put them, and those tagged 2 moved as one body. The undoped stacks' and crystalline oxides' values were calculated beforehand in our DFT code, with the same PAW files. A threshold shift is the vacuum step of a blank, which is the same stack with a layer of HfO₂, less this stack's. The learned potential is poor for open 4f shells, so it melted Y in place of Ho, and only the DFT relaxation tells the two apart. There Ho is trivalent, with its 4f electrons held in the core, so their levels are left out of the gap. The blank's layer has as many cations as this one. What HSE06 adds to the blank is taken from a blank with eight. No cell was tested for whether bonds still join the silica to the hafnia.", "check_against_measurements": "At this dose the method failed its check. With La, Al and Y, mean shifts from the blank were 0.165 V off, where predicting no shift gives 0.166, though the three came out in the measured order. From the stack with no layer, which wasn't the check's zero, they were 0.05 V off. The measured values were interpolated or scaled from other doses, and the other elements and quantities are unchecked at this one. No measured shift was compared for Ho.", "limits": "There is no silicon channel, gate metal or fixed charge, and the layer was put at the interface by hand. The potentials have no explicit long-range electrostatics. PET-MAD's energies favour large dipoles more than r²SCAN's do, so it probably exaggerates differences between layers. The slab's free faces can set its gap. The melt's height is fixed by an assumed volume for each oxide, which the added thickness mostly repeats.", "note": "This is one small glass. Its step scatters from glass to glass by 0.6 to 1.2 V, depending on the layer, so only the mean of many is a prediction. A state's shares are as our DFT code divides it among the atoms, and another division would give other shares.", "caution": "Some of these results are doubtful; see the notes after them.", "zero_of_the_shifts": "The blank only adds HfO₂ to HfO₂, which should shift nothing, yet its vacuum step lies 0.21 ± 0.05 V from that of the stack with no layer, for an unknown cause. So the zero of these shifts is unsure by about that much, and those from the blank were mostly more negative than the measured ones. This layer's mean shift is negative from the blank and positive from the stack with no layer, so the calculation doesn't show which way it moves a threshold.", "threshold_shift_of_all_cells_V": {"mean": -0.063, "standard_error": 0.062, "cells": 128, "mean_from_the_stack_with_no_layer": 0.15}, "r2SCAN": {"vacuum_step_hafnia_less_silica_eV": -1.556, "slab_gap_eV": 3.956, "highest_filled_state_shares": {"O": 0.95, "Si": 0.0, "Hf": 0.03, "Ho": 0.01}, "lowest_empty_state_shares": {"O": 0.39, "Si": 0.0, "Hf": 0.61, "Ho": 0.0}, "threshold_shift_V": 0.384, "largest_force_left_eV_per_angstrom": 0.09, "dopants": {"Ho": {"effective_coordination_number": 5.52, "oxygen_bond_angstrom": 2.279, "share_of_its_oxygens_on_Si": 0.16, "share_of_its_oxygens_on_Hf": 0.84}}, "Si_O_Si_bridges": 45, "oxygens_on_one_Si": 6, "O_O_bonds": 0}, "structure_from_the_learned_potentials": {"cell_angstrom": [10.5, 10.5, 28.0], "elements": "O Si O Si O O O Si O O Si Si O O Si Si O Si O Si O O O O O O Si O O Si Si O Si O O O O O O O O O Si O Si Si Si Si O O O O O O O O Si Si O O O O Si Si O O Si O O O O Si O O Hf O Hf O O O O O O O Hf Hf O Hf O O O O O O O O O O O Hf O Hf O O O Hf Hf O Hf O Hf O O O O Hf O O O O O Hf Hf Hf O Hf O Hf O O O O O Hf Hf O Hf Hf Hf O Hf O Hf O O O Ho Ho Ho O O O O Ho", "tags": "1001101011100111000101100011100111001000000110010111100010001011001111101211211111111112221221112222222121112221222121212221111122212112222111221111111111", "positions_angstrom": [[7.242, 10.176, 10.84], [8.084, 5.656, 6.605], [2.458, 1.23, 7.801], [0.233, 0.976, 11.787], [4.117, 6.152, 9.924], [4.621, 7.228, 5.51], [2.524, 3.257, 9.823], [8.967, 0.831, 7.19], [4.189, 7.201, 12.29], [5.956, 8.023, 10.485], [3.044, 3.638, 11.303], [7.81, 8.662, 6.807], [7.625, 8.585, 8.44], [8.453, 6.646, 10.657], [3.197, 6.502, 11.205], [6.645, 9.222, 9.619], [8.011, 5.58, 8.234], [2.859, 3.557, 5.772], [8.404, 7.239, 6.278], [8.418, 6.387, 12.258], [5.014, 1.647, 7.248], [6.82, 6.675, 12.709], [9.781, 2.331, 11.824], [6.356, 9.006, 6.175], [0.539, 3.223, 7.97], [4.599, 8.04, 7.974], [5.85, 2.594, 11.096], [9.243, 4.234, 10.07], [6.709, 7.484, 16.987], [5.016, 5.669, 5.924], [3.93, 6.607, 8.4], [9.961, 10.144, 11.113], [1.24, 7.4, 9.225], [2.632, 5.134, 11.831], [9.648, 1.973, 6.241], [4.716, 5.544, 7.502], [1.184, 1.002, 10.369], [10.43, 6.488, 8.958], [6.643, 5.344, 5.84], [5.637, 10.237, 8.763], [2.336, 6.854, 8.158], [2.965, 3.714, 7.384], [6.07, 1.26, 8.395], [7.265, 3.153, 11.625], [5.719, 7.76, 12.084], [10.417, 3.417, 6.451], [4.815, 8.59, 6.444], [9.886, 7.404, 14.59], [9.85, 0.458, 8.484], [0.894, 0.793, 13.236], [5.48, 1.25, 11.926], [2.436, 2.729, 12.439], [1.899, 7.325, 10.723], [3.967, 4.629, 5.177], [7.546, 1.38, 7.748], [0.984, 8.976, 9.049], [6.594, 0.067, 12.335], [3.644, 0.997, 6.659], [3.87, 9.921, 6.229], [9.304, 4.615, 6.22], [4.676, 3.647, 11.401], [1.226, 3.705, 5.469], [9.061, 5.737, 9.456], [8.837, 3.591, 11.515], [8.76, 9.914, 6.402], [3.258, 1.998, 5.413], [0.256, 10.316, 9.66], [5.846, 9.187, 12.828], [5.945, 2.355, 9.533], [8.895, 4.856, 12.546], [7.303, 0.746, 13.583], [2.073, 2.758, 8.336], [8.421, 7.288, 19.057], [3.189, 9.022, 21.001], [6.6, 5.813, 15.446], [9.965, 4.699, 17.544], [1.436, 7.908, 21.286], [1.497, 5.128, 18.958], [8.554, 6.698, 15.381], [4.005, 1.567, 14.588], [9.616, 8.918, 15.181], [4.867, 5.132, 18.868], [4.982, 2.395, 19.132], [8.414, 2.061, 18.951], [2.195, 2.049, 14.225], [3.149, 6.299, 18.685], [10.394, 7.506, 17.232], [10.187, 10.495, 22.389], [8.436, 4.093, 22.815], [4.935, 4.092, 22.823], [1.5, 10.398, 19.059], [8.438, 1.287, 22.764], [1.439, 9.347, 22.813], [4.9, 7.667, 19.033], [6.34, 2.224, 16.861], [1.691, 3.692, 15.283], [10.186, 9.023, 21.0], [8.436, 9.345, 22.815], [4.936, 6.535, 22.766], [3.188, 5.242, 22.391], [10.184, 1.245, 20.805], [3.189, 10.492, 22.392], [1.434, 6.536, 22.758], [9.935, 9.908, 17.743], [1.433, 1.288, 22.762], [10.302, 1.132, 18.678], [10.307, 6.262, 18.721], [10.445, 2.174, 16.968], [6.687, 10.493, 22.392], [3.189, 3.773, 21.0], [8.435, 2.657, 21.289], [7.25, 10.054, 17.355], [6.683, 3.774, 21.002], [3.188, 1.246, 20.809], [4.937, 9.344, 22.819], [1.382, 3.665, 17.377], [6.681, 6.496, 20.81], [3.082, 4.974, 17.094], [6.684, 9.024, 20.999], [1.389, 2.442, 19.139], [10.186, 6.495, 20.805], [8.435, 7.908, 21.289], [6.685, 5.242, 22.393], [1.352, 8.976, 17.61], [1.475, 7.681, 19.211], [8.59, 8.563, 16.849], [5.009, 4.323, 15.427], [6.515, 6.428, 18.709], [1.44, 4.094, 22.815], [3.188, 6.496, 20.808], [4.94, 1.286, 22.768], [4.904, 10.365, 18.591], [8.438, 6.534, 22.759], [3.212, 0.959, 18.614], [4.802, 3.704, 17.39], [10.188, 3.771, 21.0], [4.937, 7.906, 21.29], [1.438, 2.657, 21.288], [10.188, 5.242, 22.388], [3.163, 2.454, 17.273], [6.559, 1.029, 18.532], [2.892, 10.138, 16.959], [4.936, 2.656, 21.292], [6.685, 1.248, 20.808], [2.894, 7.54, 17.055], [0.894, 6.837, 14.741], [2.906, 5.964, 15.156], [4.789, 8.795, 16.909], [6.02, 2.329, 14.514], [6.884, 4.926, 17.355], [4.908, 6.986, 15.238], [9.414, 7.371, 13.016], [7.53, 3.993, 14.923], [8.47, 3.351, 16.745]]}, "structure_after_r2SCAN": {"cell_angstrom": [10.5, 10.5, 28.0], "elements": "O Si O Si O O O Si O O Si Si O O Si Si O Si O Si O O O O O O Si O O Si Si O Si O O O O O O O O O Si O Si Si Si Si O O O O O O O O Si Si O O O O Si Si O O Si O O O O Si O O Hf O Hf O O O O O O O Hf Hf O Hf O O O O O O O O O O O Hf O Hf O O O Hf Hf O Hf O Hf O O O O Hf O O O O O Hf Hf Hf O Hf O Hf O O O O O Hf Hf O Hf Hf Hf O Hf O Hf O O O Ho Ho Ho O O O O Ho", "tags": "1001101011100111000101100011100111001000000110010111100010001011001111101211211111111112221221112222222121112221222121212221111122212112222111221111111111", "positions_angstrom": [[7.286, 10.094, 10.776], [8.084, 5.656, 6.605], [2.458, 1.23, 7.801], [0.164, 0.914, 11.743], [4.065, 6.071, 9.91], [4.621, 7.228, 5.51], [2.527, 3.216, 9.848], [8.967, 0.831, 7.19], [4.118, 7.232, 12.206], [5.897, 7.989, 10.402], [3.044, 3.516, 11.358], [7.81, 8.662, 6.807], [7.625, 8.585, 8.44], [8.414, 6.636, 10.604], [3.153, 6.416, 11.201], [6.621, 9.186, 9.58], [8.011, 5.58, 8.234], [2.859, 3.557, 5.772], [8.404, 7.239, 6.278], [8.334, 6.371, 12.194], [5.014, 1.647, 7.248], [6.713, 6.553, 12.568], [9.81, 2.322, 11.83], [6.356, 9.006, 6.175], [0.539, 3.223, 7.97], [4.599, 8.04, 7.974], [5.885, 2.547, 11.088], [9.307, 4.236, 10.063], [6.342, 6.88, 16.719], [5.016, 5.669, 5.924], [3.93, 6.607, 8.4], [9.878, 10.121, 11.044], [1.234, 7.392, 9.219], [2.679, 5.035, 11.912], [9.648, 1.973, 6.241], [4.716, 5.544, 7.502], [1.168, 0.952, 10.376], [10.43, 6.488, 8.958], [6.643, 5.344, 5.84], [5.637, 10.237, 8.763], [2.336, 6.854, 8.158], [2.965, 3.714, 7.384], [6.07, 1.26, 8.395], [7.313, 3.111, 11.526], [5.66, 7.695, 11.99], [10.417, 3.417, 6.451], [4.815, 8.59, 6.444], [9.784, 7.104, 14.487], [9.85, 0.458, 8.484], [0.796, 0.552, 13.164], [5.588, 1.171, 11.915], [2.452, 2.566, 12.473], [1.834, 7.208, 10.728], [3.967, 4.629, 5.177], [7.546, 1.38, 7.748], [0.984, 8.976, 9.049], [6.694, -0.064, 12.273], [3.644, 0.997, 6.659], [3.87, 9.921, 6.229], [9.304, 4.615, 6.22], [4.681, 3.532, 11.487], [1.226, 3.705, 5.469], [9.072, 5.727, 9.442], [8.868, 3.584, 11.497], [8.76, 9.914, 6.402], [3.258, 1.998, 5.413], [0.238, 10.294, 9.643], [5.891, 9.091, 12.762], [5.885, 2.353, 9.52], [8.861, 4.861, 12.514], [7.414, 0.581, 13.521], [2.073, 2.758, 8.336], [8.06, 6.694, 18.709], [2.824, 8.341, 20.662], [6.319, 5.328, 15.189], [9.597, 3.997, 17.284], [1.072, 7.227, 20.947], [1.16, 4.462, 18.648], [8.275, 6.515, 15.086], [3.921, 0.988, 14.392], [9.868, 8.505, 15.365], [4.524, 4.499, 18.569], [4.597, 1.757, 18.767], [8.054, 1.441, 18.636], [2.137, 1.633, 14.17], [2.78, 5.698, 18.359], [10.047, 6.722, 16.932], [9.823, 9.814, 22.05], [8.071, 3.412, 22.476], [4.57, 3.411, 22.483], [1.153, 9.749, 18.588], [8.074, 0.606, 22.425], [1.074, 8.666, 22.474], [4.512, 7.031, 18.701], [6.057, 1.67, 16.544], [1.373, 3.27, 15.054], [9.822, 8.341, 20.661], [8.071, 8.663, 22.476], [4.572, 5.854, 22.426], [2.824, 4.561, 22.052], [9.819, 0.564, 20.465], [2.824, 9.81, 22.053], [1.069, 5.855, 22.419], [9.46, 9.149, 17.787], [1.068, 0.607, 22.422], [9.943, 0.472, 18.364], [9.967, 5.568, 18.434], [10.107, 1.504, 16.646], [6.322, 9.812, 22.052], [2.825, 3.092, 20.661], [8.071, 1.976, 20.95], [6.903, 9.454, 17.023], [6.318, 3.092, 20.662], [2.824, 0.564, 20.47], [4.573, 8.662, 22.479], [1.022, 3.048, 17.093], [6.317, 5.815, 20.47], [2.775, 4.35, 16.822], [6.32, 8.343, 20.66], [1.072, 1.773, 18.809], [9.822, 5.814, 20.466], [8.071, 7.227, 20.95], [6.321, 4.56, 22.054], [0.91, 8.329, 17.107], [1.103, 7.032, 18.855], [8.228, 7.928, 16.742], [4.734, 3.799, 15.148], [6.137, 5.786, 18.402], [1.075, 3.413, 22.476], [2.824, 5.815, 20.468], [4.576, 0.605, 22.428], [4.545, 9.744, 18.195], [8.074, 5.852, 22.42], [2.836, 0.302, 18.195], [4.466, 3.101, 17.086], [9.823, 3.09, 20.661], [4.572, 7.224, 20.951], [1.074, 1.976, 20.948], [9.823, 4.561, 22.049], [2.797, 1.808, 16.825], [6.203, 0.422, 18.184], [2.533, 9.493, 16.534], [4.571, 1.974, 20.953], [6.321, 0.566, 20.468], [2.525, 6.91, 16.704], [0.686, 6.324, 14.471], [2.597, 5.366, 14.878], [4.386, 8.159, 16.581], [5.787, 1.951, 14.245], [6.594, 4.327, 17.074], [4.596, 6.422, 14.938], [9.28, 7.417, 12.948], [7.305, 3.61, 14.656], [8.153, 2.704, 16.425]]}, "notes_on_the_results": {"known_limit": "Where our DFT code holds a lanthanide's 4f shell in the core, it uses pslibrary's PAW files with an added f projector. That projector was set by agreement with VASP, so a repeat in VASP isn't wholly independent. "}, "run_times": ["melt and quench of 2 cells with the learned potential PET-MAD, 64 runs (154 atoms): 1,901 to 5,498 s each on 4 vCPUs (AMD EPYC, Intel Xeon).", "r²SCAN relaxation in our DFT code, 128 runs (154 atoms): 103 to 530 s each on 16 vCPUs (AMD EPYC, Intel Xeon).", "HSE06 single point in our DFT code, 4 runs (154 atoms): 610 to 1,066 s each on 16 vCPUs (AMD EPYC, Intel Xeon)."]}